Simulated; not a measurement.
{"material": "amorphous SiO₂/largely crystalline HfO₂ with an oxide layer of 75% Ge and 25% Ti", "family": "dipole layers between amorphous silica and largely crystalline hafnia", "design": {"dopant": "Ge", "codopant": "Ti", "share": 25}, "added_cations_1e14_per_cm2": {"Ge": 5.44, "Ti": 1.81}, "method": "Learned potentials made this structure. NEP89 quenched the two films, and PET-MAD relaxed them, and then, with every mass set to 25 u, melted the middle of the stack at 5000 K, held it at 3200 K for 4.5 ps, cooled it to 1400 K in 9 ps and then to 100 K, and relaxed it. r²SCAN at 500 eV (PAW, Γ point, dipole correction) then relaxed it for up to 12 steps, towards 0.12 eV/Å. Atoms tagged 0 stayed where the potentials put them, and those tagged 2 moved as one body. The undoped stacks' and crystalline oxides' values were calculated beforehand in the DFT code, with the same PAW files. A threshold shift is the vacuum step of a blank, which is the same stack with a layer of HfO₂, less this stack's.", "check_against_measurements": "This method missed its check: for six elements, differences between mean shifts were 0.32 V off, where 0.25 was allowed and predicting no change gives 0.44. That supports a large change's direction, and not its size. The other quantities are unchecked. No measured shift was compared for Ge. Measured with Ti alone, in other stacks: about +0.25 V for 1 nm of its oxide (Maeng et al., Applied Physics Letters 96, 082905, 2010).", "limits": "There is no silicon channel, gate metal or fixed charge, and the layer was put at the interface by hand. The potentials have no explicit long-range electrostatics. PET-MAD's energies favour large dipoles more than r²SCAN's do, so it probably exaggerates differences between layers. The slab's free faces can set its gap. The melt's height is fixed by an assumed volume for each oxide, which the added thickness mostly repeats.", "note": "This is one small glass. Its step scatters from glass to glass by 0.6 to 1.2 V, depending on the layer, so only the mean of many is a prediction. A state's shares are as the DFT code divides it among the atoms, and another division would give other shares.", "zero_of_the_shifts": "The blank only adds HfO₂ to HfO₂, which should shift nothing, yet its vacuum step lies 0.26 ± 0.05 V from that of the stack with no layer, for an unknown cause. So the zero of these shifts is unsure by about that much, and those from the blank were mostly more negative than the measured ones. This layer's mean shift is negative from the blank and positive from the stack with no layer, so the calculation doesn't show which way it moves a threshold.", "threshold_shift_of_all_cells_V": {"mean": -0.03, "standard_error": 0.064, "cells": 124, "mean_from_the_stack_with_no_layer": 0.237}, "r2SCAN": {"vacuum_step_hafnia_less_silica_eV": -1.925, "slab_gap_eV": 3.871, "highest_filled_state_shares": {"O": 0.95, "Si": 0.0, "Hf": 0.03, "Ge": 0.01, "Ti": 0.0}, "lowest_empty_state_shares": {"O": 0.22, "Si": 0.01, "Hf": 0.01, "Ge": 0.02, "Ti": 0.75}, "threshold_shift_V": 0.56, "largest_force_left_eV_per_angstrom": 0.085, "dopants": {"Ge": {"effective_coordination_number": 3.97, "oxygen_bond_angstrom": 1.749, "share_of_its_oxygens_on_Si": 0.48, "share_of_its_oxygens_on_Hf": 0.24}, "Ti": {"effective_coordination_number": 4.13, "oxygen_bond_angstrom": 1.844, "share_of_its_oxygens_on_Si": 0.5, "share_of_its_oxygens_on_Hf": 0.12}}, "Si_O_Si_bridges": 40, "oxygens_on_one_Si": 16, "O_O_bonds": 0}, "structure_from_the_learned_potentials": {"cell_angstrom": [10.5, 10.5, 29.0], "elements": "O O O O O Si Si O Si Si Si Si O O O O O O Si O O O Si O Si Si O Si Si O O O O O O Si O O O O Si O O O O Si Si Si O O O Si Si Si O O O O O O O Si O O O Si O O Si Si O O Hf O O O Hf Hf O O O O Hf O O Hf O O Hf O Hf O O O Hf O O O O O Hf Hf O O O O O O O Hf O O O O O O O Hf Hf Hf Hf O O O O O Hf O O Hf Hf O O Hf Hf O O Hf Hf O Hf Hf O O Ge O O O O O Ti Ge Ge O Ge O O O O O O O Ti O O O Ge Ge", "tags": "000111011101001011000011101100111010001100010100101011000010011110001111122112112121112111222211122221122222211211121122211122222212112112111221111111111111111111111111", "positions_angstrom": [[0.65, 7.372, 8.633], [7.923, 1.244, 8.861], [8.606, 9.774, 5.848], [1.088, 1.266, 11.376], [4.77, 5.773, 12.36], [8.081, 6.561, 9.975], [7.054, 9.508, 6.291], [7.112, 6.732, 11.265], [8.384, 2.759, 9.204], [7.463, 6.333, 12.812], [3.577, 5.791, 7.223], [3.601, 4.33, 15.177], [9.646, 9.429, 8.156], [1.666, 3.479, 5.296], [9.007, 7.855, 10.093], [0.365, 2.667, 7.394], [9.951, 1.498, 13.48], [3.037, 4.274, 11.148], [6.63, 6.561, 7.026], [2.725, 1.775, 6.918], [2.504, 6.864, 6.624], [7.392, 6.573, 8.471], [2.413, 6.952, 14.802], [3.999, 3.622, 13.719], [6.872, 1.872, 14.716], [6.426, 0.661, 8.599], [5.628, 0.461, 10.017], [10.219, 4.24, 10.643], [10.016, 9.482, 6.588], [9.395, 3.806, 5.524], [9.909, 2.95, 9.705], [7.568, 3.076, 10.58], [5.056, 8.63, 11.612], [0.58, 0.2, 6.405], [7.17, 2.193, 13.15], [1.262, 1.297, 7.408], [8.175, 3.65, 7.837], [7.003, 2.709, 5.597], [2.992, 10.014, 10.561], [7.406, 4.694, 12.817], [0.353, 3.848, 6.248], [1.536, 0.612, 8.836], [5.041, 6.431, 7.315], [5.384, 3.337, 11.621], [3.737, 4.37, 6.478], [4.24, 4.262, 12.217], [5.783, 1.675, 5.907], [3.136, 2.977, 5.912], [8.952, 5.239, 10.343], [4.432, 2.27, 5.18], [4.215, 0.676, 12.699], [7.929, 3.869, 6.25], [2.46, 5.488, 10.208], [1.523, 0.115, 10.358], [6.676, 9.743, 7.864], [6.801, 7.912, 6.121], [5.627, 1.62, 7.541], [6.175, 0.134, 5.465], [8.926, 6.815, 13.366], [0.434, 5.36, 6.864], [0.163, 8.031, 6.171], [10.238, 8.513, 9.346], [0.505, 9.37, 10.458], [1.962, 2.119, 13.655], [2.357, 5.313, 14.86], [0.928, 6.899, 7.077], [2.892, 5.455, 8.655], [7.207, 5.324, 6.139], [6.945, 3.339, 12.034], [0.685, 2.165, 12.667], [0.904, 5.181, 10.165], [2.922, 0.155, 15.473], [10.276, 2.559, 18.288], [1.516, 0.14, 21.808], [10.26, 8.245, 23.818], [6.749, 6.538, 20.156], [6.884, 7.753, 18.321], [3.263, 1.556, 22.291], [3.414, 9.285, 19.36], [10.413, 1.273, 20.006], [6.764, 0.186, 23.762], [1.472, 9.101, 17.769], [10.261, 6.805, 22.294], [4.963, 6.697, 18.275], [5.05, 1.319, 18.17], [8.53, 5.174, 19.763], [5.011, 7.919, 22.004], [2.999, 7.527, 16.2], [1.538, 10.408, 19.658], [9.852, 7.554, 16.322], [5.012, 9.392, 23.393], [8.523, 5.391, 21.808], [3.262, 0.187, 23.764], [8.509, 7.917, 22.006], [3.377, 2.735, 18.209], [3.188, 1.296, 20.092], [10.057, 2.426, 16.276], [6.758, 8.245, 23.82], [5.012, 2.67, 22.001], [6.764, 5.435, 23.763], [5.012, 4.142, 23.391], [1.478, 5.096, 19.709], [8.533, 6.534, 18.34], [10.265, 5.436, 23.768], [3.262, 5.437, 23.766], [3.263, 8.247, 23.818], [8.523, 0.139, 21.808], [1.514, 5.389, 21.809], [10.264, 0.185, 23.766], [10.178, 7.754, 18.279], [10.166, 3.969, 19.828], [8.513, 2.668, 22.006], [3.203, 6.537, 20.123], [10.374, 9.258, 19.801], [1.423, 6.491, 18.231], [1.512, 7.918, 22.007], [8.476, 3.919, 17.885], [3.118, 7.584, 18.209], [3.261, 6.807, 22.293], [6.76, 6.806, 22.294], [1.513, 9.392, 23.393], [5.122, 3.846, 18.11], [6.83, 3.979, 19.925], [1.507, 3.65, 18.188], [5.017, 0.143, 21.808], [10.264, 2.995, 23.815], [8.513, 9.391, 23.393], [6.761, 2.996, 23.817], [1.515, 2.668, 22.004], [1.515, 4.141, 23.393], [8.528, 10.39, 19.631], [3.265, 2.996, 23.817], [8.523, 9.037, 18.16], [5.027, 5.22, 19.685], [6.762, 1.558, 22.292], [10.271, 6.516, 20.17], [1.596, 1.11, 17.884], [8.516, 4.141, 23.392], [4.966, 0.071, 19.731], [6.735, 1.303, 20.167], [6.735, 2.57, 18.494], [10.264, 1.554, 22.291], [5.014, 5.392, 21.807], [3.314, 4.035, 19.82], [9.892, 6.683, 14.837], [6.528, 9.302, 19.594], [0.111, 3.614, 12.104], [4.772, 5.335, 15.592], [6.435, 7.07, 13.832], [6.039, 8.26, 16.576], [3.616, 1.42, 14.255], [4.008, 7.332, 12.11], [8.262, 4.462, 16.179], [7.276, 5.912, 16.247], [9.647, 1.161, 15.16], [8.46, 1.373, 18.297], [3.424, 7.652, 13.719], [5.349, 1.474, 14.968], [0.067, 10.266, 15.692], [7.946, 0.745, 15.191], [7.159, 3.151, 15.75], [2.817, 6.925, 10.882], [5.868, 6.795, 15.528], [3.328, 3.06, 16.135], [0.932, 7.276, 14.25], [9.671, 4.952, 15.292], [4.556, 10.274, 11.232], [1.579, 10.386, 16.516]]}, "structure_after_r2SCAN": {"cell_angstrom": [10.5, 10.5, 29.0], "elements": "O O O O O Si Si O Si Si Si Si O O O O O O Si O O O Si O Si Si O Si Si O O O O O O Si O O O O Si O O O O Si Si Si O O O Si Si Si O O O O O O O Si O O O Si O O Si Si O O Hf O O O Hf Hf O O O O Hf O O Hf O O Hf O Hf O O O Hf O O O O O Hf Hf O O O O O O O Hf O O O O O O O Hf Hf Hf Hf O O O O O Hf O O Hf Hf O O Hf Hf O O Hf Hf O Hf Hf O O Ge O O O O O Ti Ge Ge O Ge O O O O O O O Ti O O O Ge Ge", "tags": "000111011101001011000011101100111010001100010100101011000010011110001111122112112121112111222211122221122222211211121122211122222212112112111221111111111111111111111111", "positions_angstrom": [[0.65, 7.372, 8.633], [7.923, 1.244, 8.861], [8.606, 9.774, 5.848], [1.048, 1.325, 11.317], [4.644, 5.807, 12.212], [8.046, 6.578, 9.955], [7.054, 9.508, 6.291], [6.952, 6.763, 11.124], [8.359, 2.762, 9.192], [7.271, 6.397, 12.673], [3.577, 5.791, 7.223], [3.408, 4.402, 14.957], [9.646, 9.429, 8.156], [1.666, 3.479, 5.296], [9.004, 7.84, 10.104], [0.365, 2.667, 7.394], [9.766, 1.546, 13.27], [2.871, 4.296, 11.078], [6.63, 6.561, 7.026], [2.725, 1.775, 6.918], [2.504, 6.864, 6.624], [7.392, 6.573, 8.471], [2.23, 7.026, 14.558], [3.878, 3.639, 13.554], [6.682, 1.924, 14.612], [6.426, 0.661, 8.599], [5.602, 0.5, 10.0], [10.154, 4.283, 10.617], [10.016, 9.482, 6.588], [9.395, 3.806, 5.524], [9.87, 2.969, 9.709], [7.51, 3.096, 10.536], [5.015, 8.67, 11.528], [0.58, 0.2, 6.405], [6.968, 2.259, 13.059], [1.262, 1.297, 7.408], [8.175, 3.65, 7.837], [7.003, 2.709, 5.597], [2.93, 10.008, 10.59], [7.223, 4.756, 12.746], [0.353, 3.848, 6.248], [1.536, 0.612, 8.836], [5.041, 6.431, 7.315], [5.272, 3.408, 11.432], [3.737, 4.37, 6.478], [4.122, 4.297, 12.067], [5.783, 1.675, 5.907], [3.136, 2.977, 5.912], [8.861, 5.249, 10.396], [4.432, 2.27, 5.18], [4.148, 0.763, 12.614], [7.929, 3.869, 6.25], [2.344, 5.534, 10.149], [1.474, 0.129, 10.353], [6.676, 9.743, 7.864], [6.801, 7.912, 6.121], [5.627, 1.62, 7.541], [6.175, 0.134, 5.465], [8.724, 6.924, 13.174], [0.434, 5.36, 6.864], [0.163, 8.031, 6.171], [10.226, 8.509, 9.347], [0.46, 9.386, 10.466], [1.793, 2.152, 13.635], [2.184, 5.384, 14.573], [0.928, 6.899, 7.077], [2.892, 5.455, 8.655], [7.207, 5.324, 6.139], [6.806, 3.399, 11.933], [0.576, 2.213, 12.583], [0.792, 5.238, 10.067], [2.817, 0.185, 15.351], [10.058, 2.726, 18.032], [1.279, 0.319, 21.515], [10.023, 8.424, 23.525], [6.523, 6.72, 19.873], [6.668, 7.944, 18.053], [3.026, 1.735, 21.998], [3.196, 9.464, 19.091], [10.184, 1.448, 19.732], [6.528, 0.365, 23.47], [1.258, 9.236, 17.532], [10.024, 6.984, 22.002], [4.749, 6.862, 17.994], [4.825, 1.484, 17.888], [8.307, 5.349, 19.471], [4.775, 8.098, 21.711], [2.759, 7.603, 15.97], [1.304, 10.559, 19.391], [9.657, 7.696, 16.057], [4.776, 9.572, 23.1], [8.287, 5.57, 21.516], [3.026, 0.366, 23.471], [8.272, 8.096, 21.714], [3.148, 2.885, 17.99], [2.958, 1.481, 19.807], [9.828, 2.546, 16.019], [6.522, 8.424, 23.528], [4.775, 2.85, 21.708], [6.527, 5.614, 23.47], [4.776, 4.321, 23.099], [1.246, 5.254, 19.43], [8.292, 6.704, 18.042], [10.028, 5.615, 23.475], [3.026, 5.616, 23.473], [3.026, 8.426, 23.526], [8.287, 0.318, 21.516], [1.278, 5.568, 21.516], [10.028, 0.364, 23.473], [9.95, 7.913, 18.009], [9.944, 4.14, 19.576], [8.276, 2.847, 21.713], [2.974, 6.716, 19.841], [10.14, 9.434, 19.534], [1.193, 6.646, 17.97], [1.275, 8.097, 21.715], [8.316, 4.093, 17.63], [2.892, 7.74, 17.954], [3.024, 6.986, 22.0], [6.523, 6.985, 22.002], [1.276, 9.571, 23.101], [4.872, 4.01, 17.853], [6.613, 4.161, 19.61], [1.284, 3.809, 17.927], [4.78, 0.322, 21.515], [10.028, 3.174, 23.522], [8.276, 9.57, 23.1], [6.524, 3.176, 23.524], [1.279, 2.847, 21.711], [1.278, 4.32, 23.1], [8.294, 10.568, 19.347], [3.028, 3.175, 23.525], [8.308, 9.214, 17.884], [4.808, 5.388, 19.398], [6.525, 1.737, 22.0], [10.025, 6.696, 19.882], [1.357, 1.254, 17.623], [8.279, 4.32, 23.1], [4.74, 0.25, 19.444], [6.494, 1.495, 19.875], [6.502, 2.745, 18.175], [10.027, 1.734, 21.999], [4.777, 5.571, 21.514], [3.082, 4.221, 19.566], [9.727, 6.794, 14.6], [6.304, 9.496, 19.309], [0.073, 3.696, 12.075], [4.562, 5.409, 15.4], [6.22, 7.171, 13.632], [5.854, 8.389, 16.301], [3.479, 1.476, 14.152], [3.926, 7.387, 11.967], [8.109, 4.561, 15.908], [7.098, 5.988, 15.928], [9.444, 1.238, 14.944], [8.232, 1.545, 18.03], [3.286, 7.734, 13.538], [5.174, 1.549, 14.926], [-0.095, 10.362, 15.436], [7.758, 0.786, 15.038], [6.979, 3.211, 15.64], [2.692, 6.983, 10.794], [5.652, 6.885, 15.313], [3.107, 3.144, 15.919], [0.76, 7.358, 13.986], [9.532, 5.06, 15.054], [4.51, 10.316, 11.185], [1.391, 10.512, 16.283]]}, "run_times": ["melt and quench of 2 cells with the learned potential PET-MAD, 64 runs (168 atoms): 2,478 to 6,967 s each on 4 vCPUs (AMD EPYC, Intel Xeon).", "r²SCAN relaxation, 127 runs (168 atoms): 91 to 1,007 s each on 16 vCPUs (AMD EPYC, Intel Xeon).", "HSE06 single point, 4 runs (168 atoms): 656 to 1,028 s each on 16 vCPUs (AMD EPYC, Intel Xeon)."]}